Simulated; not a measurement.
{"formula": "MnCo2Sn3", "space_group": "Cmmm", "property": "Mössbauer parameters", "of": {"nucleus": "119Sn"}, "method": {"name": "r²SCAN", "program": "dft", "known_error": "In our tests its isomer shifts missed 27 measured ones by 0.12 mm/s on average, and its splittings were typically a quarter off, and too large for tin(II)."}, "notes": ["The parameters are for atoms at rest. Velocities are for the γ ray of 23.87 keV. The splitting has the sign of eQVzz, for the excited level's tabulated quadrupole moment Q of −132 mb (Stone, IAEA, INDC(NDS)-0833, 2021). A site's number counts its element's sites in the structure's order.", "The hyperfine field rests on the calculated magnetic order, leaves out its orbital and dipolar parts, and isn't given as a value. At Sb in Pd₂MnSb it was 15% too large (Phys. Rev. C 13, OSTI 7362589).", "The isomer shift is against CaSnO₃ or SnO₂, from the density at the nucleus by a straight line that is fitted to the measured shifts of 27 sites. How well it ranks similar crystals hasn't been tested.", "Spin–orbit coupling is left out, which can move the gradients at and beside Sn. In our tests it moved some heavy elements' by next to nothing, and Bi's in Bi₂Se₃ by over half.", "The gradients are those of the magnetic state, whose order, uneven filling of the orbitals or slight distortion can give a site a gradient or an asymmetry that the structure's symmetry forbids.", "A range runs over a site's atoms, which the magnetic state makes differ.", "The remaining notes are on the crystal's structure and ground state.", "r²SCAN puts the magnetic metals Cr, Fe and Co too low in energy beside many of their compounds, so one that has been made can seem unstable, most of all where that element is among its competing phases. r²SCAN puts grey tin, the reference for Sn, about 0.1 eV per atom too far below white tin, the metal (against the real difference in Mehl et al., arXiv:2010.07168). So a metal's formation energy can be about 0.1 eV too high for each Sn atom, as our fit to measured intermetallics also finds, with a wide scatter. That changes its energy above the hull only where elemental Sn is a competing phase.", "A non-collinear magnetic order, of which none was calculated, may be lower.", "r²SCAN can give a metal moments that are too large, or that the real one lacks, and can choose the wrong order."], "caution": "The crystal's structure or ground state is in some doubt; see the notes after the results.", "values": {"sites": {"Sn1": {"isomer_shift_mm_per_s": 1.99, "quadrupole_splitting_mm_per_s": -3.79, "Vzz_1e21_V_per_m2": 45.6, "asymmetry": 0.09, "Vzz_axis": "along c", "contact_hyperfine_field_T": null}, "Sn2": {"isomer_shift_mm_per_s": {"from": 1.72, "to": 1.76}, "quadrupole_splitting_mm_per_s": 1.7, "Vzz_1e21_V_per_m2": -20.4, "asymmetry": {"from": 0.09, "to": 0.21}, "Vzz_axis": "along c", "contact_hyperfine_field_T": null}}, "mean_isomer_shift_mm_per_s": 1.83}, "structure": {"cell": {"a": 5.464, "b": 8.919, "c": 4.401}, "sites": [["Mn", "2a", 0, 0, 0], ["Co", "4e", 0.25, 0.25, 0], ["Sn", "2b", 0.5, 0, 0], ["Sn", "4j", 0, 0.1754, 0.5]], "relaxed_in": "r²SCAN", "starting_structure": "a calculated one from the Open Quantum Materials Database"}, "ground_state": {"method": "r²SCAN", "program": "dft", "energy_above_hull_meV_per_atom": 83, "magnetic_order": "antiferromagnetic"}, "notes_on_the_results": {"notes": ["At Sn1 the calculation gives a contact hyperfine field of size 4.7 T.", "At Sn2 the calculation gives a contact hyperfine field of zero.", "By Löwdin's projections, Sn1's valence shell holds 1.57 s and 2.76 p electrons, of which the p orbital along the axis of Vzz holds 0.59 electrons, and the two across it 1.08 each on average; Sn2's valence shell holds 1.44 s and 2.90 p electrons, of which the p orbital along the axis of Vzz holds 1.14 electrons, and the two across it 0.88 each on average. These counts move charge from anions to cations, so they compare only between sites with like neighbours, and to about 0.03 electron. In our tests such counts followed large changes of a gradient, but not always those of about 10%. In a few test crystals an s electron was worth about +3.6 mm/s of shift, and a p electron −0.4.", "The remaining notes are on the crystal's structure and ground state.", "In its magnetic order, a distortion strains the crystal by up to 0.2% and shifts atoms by up to 0.06 Å, which is averaged out in the structure that is given."]}, "run_times": {"this_property": ["r²SCAN single point with electric field gradients, 2 runs (12 atoms, spin-polarised): 96 s (486 k-points) and 2.5 min (864 k-points) on 16 vCPUs (AMD EPYC).", "r²SCAN single point (12 atoms, 384 k-points, spin-polarised): 78 s on 16 vCPUs (AMD EPYC).", "Together these used 86 vCPU-minutes."]}}